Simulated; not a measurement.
{"formula": "Lu2Si2O7", "space_group": "C2/m", "property": "Bader charges", "method": {"name": "r²SCAN, with Bader's analysis of the density", "program": "our DFT code", "known_error": "In our tests on over 100 crystals, our DFT code's and VASP's mean charges of an element differed by 0.01 e in the median, and by about 0.3 e at most, in perchlorates, where our DFT code's match a calculation with all the electrons."}, "notes": ["Sites are numbered by element in the order of the structure's list, and are given only where an element's atoms differ by 0.05 e or more.", "A Bader charge is not an oxidation state: in a salt it's usually smaller, and in an alloy it also counts how the atoms share the space.", "Our own script averages the atoms' charges, and gives any maximum of the density on a bond between two like atoms of a non-metal or metalloid to those atoms.", "The remaining notes are on the crystal's structure and ground state.", "The gap in r²SCAN is typically 20 to 30% too narrow, by our tests."], "values": {"mean_charges_e": {"Lu": 2.27, "Si": 3.33, "O": -1.6}, "charges_of_unlike_sites_e": {"O1": -1.72, "O2": -1.58, "O3": -1.59}, "mean_basin_volumes_Å3": {"Lu": 12.4, "Si": 2.7, "O": 15.4}}, "structure": {"cell": {"a": 6.758, "b": 8.83, "c": 4.727, "beta": 102.08}, "sites": [["Lu", "4g", 0, 0.3075, 0], ["Si", "4i", 0.22, 0, 0.4114], ["O", "2c", 0, 0, 0.5], ["O", "4i", 0.3846, 0, 0.7154], ["O", "8j", 0.2362, 0.1516, 0.2197]], "relaxed_in": "r²SCAN", "starting_structure": "a measured one from the Crystallography Open Database"}, "ground_state": {"method": "r²SCAN", "program": "our DFT code", "energy_above_hull_meV_per_atom": 0, "magnetic_order": "none"}, "run_times": {"this_property": ["Our DFT code, r²SCAN single point with Bader charges (11 atoms, 288 k-points): 12 s on 4 vCPUs (AMD EPYC)."]}}